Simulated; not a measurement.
{"formula": "YWN3", "space_group": "P2_1/m", "property": "point defect", "of": {"defect": "Nb on W's site"}, "method": {"name": "HSE06 supercell at one k-point, with the atoms held where r²SCAN left them after a search in PBEsol, and corrected for its size", "program": "VASP 6.6.1, with our DFT code for the band gap and the permittivities, and pydefect 0.10.1 for the correction"}, "notes": ["Charges from +3 to −1 were calculated, in a supercell of 80 atoms whose images lie 10.9 Å apart. There, at one mean-value k-point, away from Γ, VASP relaxed 15 defect structures with PBEsol, and then, with r²SCAN, the best at each charge that the defect held. A relaxation stops, often at its first step in the second functional, once it is predicted to gain under 4 meV more in the first or 8 meV in the second, and that gain is counted. One that runs out of steps may have up to 50 meV left. The size correction (after Kumagai and Oba) uses a static permittivity of 13 to 24 by axis.", "VASP then ran HSE06 on six of the defect's structures and on the perfect cell, with the atoms held. Those are the states that were stable in r²SCAN or might become so, with any other spin that lay lowest in PBEsol but that neither of the two could hold, and the hybrid hasn't tested any other charge. The valence-band top is the perfect cell's highest level, moved by r²SCAN's step from its k-point to the true top, and the gap of 2.4 eV is HSE06's by our DFT code. These values leave out spin–orbit coupling, which hardly changes the ground state's gap.", "Where Nb has a partly filled d or f shell, its levels are less sure, since its structures and spins come from semilocal functionals, and a hybrid too can misplace such a shell.", "This Nb has no valence electron left to give once the defect's charge is −1, so at +3 the further holes are on the host's atoms. Only the nearest neighbours are listed, so longer bonds may be left out.", "The remaining notes are on the crystal's structure and ground state.", "The gap in r²SCAN is typically 20 to 30% too narrow, by our tests."], "caution": "Some of these results are doubtful; see the notes after them.", "structure": {"cell": {"a": 5.714, "b": 3.633, "c": 7.924, "beta": 108.28}, "sites": [["Y", "2e", 0.2015, 0.25, 0.3998], ["W", "2e", 0.3847, 0.25, 0.8197], ["N", "2e", 0.0728, 0.25, 0.6539], ["N", "2e", 0.5612, 0.25, 0.6637], ["N", "2e", 0.6324, 0.25, 0.0904]], "relaxed_in": "r²SCAN", "starting_structure": "a calculated one from the Materials Project"}, "values": {"host_band_gap_eV": 2.39, "stable_charges": [3, -1], "further_charges_may_be_stable": true, "transition_levels": [{"charges": "+3/-1", "above_valence_band_eV": 0.62, "below_conduction_band_eV": 1.77}]}, "ground_state": {"method": "r²SCAN", "program": "our DFT code", "energy_above_hull_meV_per_atom": 36, "magnetic_order": "none"}, "notes_on_the_results": {"notes": ["As the Fermi level rises through the gap, the defect's charge goes from +3 to −1. (+3/−1) lies 0.62 eV above the valence-band top and 1.77 eV below the conduction-band bottom. It takes more than one electron at once (negative U), and there the charge +2 lies 0.08 eV higher, +1 lies 1.10 eV higher and 0 lies 0.16 eV higher.", "Counting from the valence-band top, the study from r²SCAN's energies, in the same gap, has (+3/−1) at 0.57 eV.", "At a charge of −1, it has 5 N at 1.90 to 2.25 Å, where W had 5 N at 1.82 to 2.17 Å. At a charge of +3, it has 5 N at 1.93 to 2.13 Å, where W had 5 N at 1.82 to 2.17 Å, and lies 0.4 Å off the site, and one N atom has moved 1.7 Å off its site, and two N have formed a bond of 1.25 Å.", "At a charge of +3, HSE06 leaves a force of 1.1 eV/Å, net of any in the perfect cell, on an atom, so that state might gain up to some tenths of an eV by relaxing.", "The remaining notes are on the crystal's structure and ground state.", "The crystal lies 36 meV per atom above another structure of this formula, one from our own calculations in space group Pnma."], "on_the_method": {"known_error": "Only two deep acceptors' levels were checked, which were 0.06 and 0.13 eV deeper than measured."}}, "run_times": {"this_property": ["Our DFT code, r²SCAN single point (10 atoms, 60 k-points): 7 s on 4 vCPUs (AMD EPYC).", "Our DFT code, HSE06 single point with band energies (10 atoms, 60 k-points, bands at 1 k-point): 62 s on 16 vCPUs (AMD EPYC).", "Our DFT code, r²SCAN single point with band energies (10 atoms, 120 k-points, bands at 4 k-points): 9 s on 4 vCPUs (AMD EPYC).", "Our DFT code, r²SCAN DFPT Γ-point phonons, permittivity and Born charges with their ground state (10 atoms, 96 k-points, further k-points of its own for the field's response): 36 s on 16 vCPUs (AMD EPYC).", "pydefect, finite-size charge corrections, 28 runs: 2 to 5 s each on 4 vCPUs, summing to 88 s.", "Its runs, timed or not, include those on the perfect crystal, and the semilocal search for the defect's structures."]}}